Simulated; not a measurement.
{"series": "Responses to fields and strains: HfO2 with 2n Al on cation sites and n anion vacancies, in a cell of 32 formula units, as a (111) film at -2% strain", "what_changes": "the number n", "about": "These values are gathered from the members' own records, and the series may have further members that aren't given here. A pair of members is compared in the methods that have both. The methods disagree on it if two put it in opposite orders, each by more than any stated margin, and it's otherwise too close to tell if one is within that margin. Signs are counted likewise. A percentage is null where the mean size is within the margin. Agreement between methods doesn't show that they're right.", "quantities": [{"quantity": "the polar phase's static permittivity normal to the film", "methods_and_checks": ["DFT, for one domain at 0 K, from structures that the learned potential PET-MAD proposed. Each functional has its own relaxations. Against measurements, the static permittivity of stress-free cells in r²SCAN+rVV10 had errors of −31 to +145% (8 values) in HfO2 and its alloys and −11 to +27% (6 values) in ZrO2 and its alloys."], "members": [{"member": "n = 0 (Hf32O64)", "r²SCAN+rVV10": 21.3, "r²SCAN": 21.9, "PBEsol": 22.6, "LDA": 21.4}, {"member": "n = 1 (Hf30Al2O63)", "note": "In every method the polar cell lies 34 to 39% of the way from the pure phase to the tetragonal phase, so its piezoelectric constants can be far from an undistorted one's.", "r²SCAN+rVV10": 23.7, "r²SCAN": 24.3, "PBEsol": 25.4, "LDA": 25.6}, {"member": "n = 2 (Hf28Al4O62)", "note": "Its own record lists a doubt. Of two searches for the stress-free polar phase, before any neutral vacancy was added, the less distorted cell was kept, which lay 17% of the way to another phase or variant. The other, at 26%, was 27 meV per formula unit lower in r²SCAN+rVV10.", "r²SCAN+rVV10": 25.8, "r²SCAN": 24.6, "PBEsol": 26.8, "LDA": 22.9}], "agreement": {"margin": 0.2, "all methods": {"on_each_member's_sign": {"agree": 3, "disagree": 0}, "on_each_pair's_order": {"agree": 2, "disagree": 1}}, "r²SCAN against r²SCAN+rVV10": {"on_each_member's_sign": {"agree": 3, "disagree": 0}, "on_each_pair's_order": {"agree": 3, "disagree": 0}, "mean_difference": 0.0, "mean_absolute_difference_as_percent_of_the_mean_size": 3.4, "mean_absolute_difference_in_changes_between_members_as_percent_of_their_mean_size": 40.0}, "PBEsol against r²SCAN+rVV10": {"on_each_member's_sign": {"agree": 3, "disagree": 0}, "on_each_pair's_order": {"agree": 3, "disagree": 0}, "mean_difference": 1.33, "mean_absolute_difference_as_percent_of_the_mean_size": 5.6, "mean_absolute_difference_in_changes_between_members_as_percent_of_their_mean_size": 15.6}, "LDA against r²SCAN+rVV10": {"on_each_member's_sign": {"agree": 3, "disagree": 0}, "on_each_pair's_order": {"agree": 2, "disagree": 1}, "mean_difference": -0.3, "mean_absolute_difference_as_percent_of_the_mean_size": 6.9, "mean_absolute_difference_in_changes_between_members_as_percent_of_their_mean_size": 106.7}}}, {"quantity": "the polar phase's e33, in C/m²", "methods_and_checks": ["DFT, for one domain at 0 K, from structures that the learned potential PET-MAD proposed. Each functional has its own relaxations. Signs are for an axis along the polarisation, as counted from the fluorite structure. This quantity wasn't checked against measurements in HfO2 or ZrO2."], "members": [{"member": "n = 0 (Hf32O64)", "r²SCAN+rVV10": -1.75, "r²SCAN": -1.55, "PBEsol": -1.67, "LDA": -1.88}, {"member": "n = 1 (Hf30Al2O63)", "note": "In every method the polar cell lies 34 to 39% of the way from the pure phase to the tetragonal phase, so its piezoelectric constants can be far from an undistorted one's.", "r²SCAN+rVV10": -1.18, "r²SCAN": -1.0, "PBEsol": -1.05, "LDA": -0.95}, {"member": "n = 2 (Hf28Al4O62)", "note": "Its own record lists a doubt. Of two searches for the stress-free polar phase, before any neutral vacancy was added, the less distorted cell was kept, which lay 17% of the way to another phase or variant. The other, at 26%, was 27 meV per formula unit lower in r²SCAN+rVV10.", "r²SCAN": -2.05, "PBEsol": -3.09, "LDA": -2.84}]}, {"quantity": "the polar phase's d33 with its plane clamped, in pm/V", "methods_and_checks": ["DFT, for one domain at 0 K, from structures that the learned potential PET-MAD proposed. Each functional has its own relaxations. Signs are for an axis along the polarisation, as counted from the fluorite structure. This quantity wasn't checked against measurements in HfO2 or ZrO2."], "members": [{"member": "n = 0 (Hf32O64)", "r²SCAN+rVV10": -2.49, "r²SCAN": -2.71, "PBEsol": -2.52, "LDA": -2.19}, {"member": "n = 1 (Hf30Al2O63)", "note": "In every method the polar cell lies 34 to 39% of the way from the pure phase to the tetragonal phase, so its piezoelectric constants can be far from an undistorted one's. The polar phase's softest strain has a modulus of 88 GPa in r²SCAN+rVV10, 88 GPa in r²SCAN, 79 GPa in PBEsol and 48 GPa in LDA, so the constants d that involve it are uncertain.", "r²SCAN+rVV10": -4.03, "r²SCAN": -5.14, "PBEsol": -3.16, "LDA": 5.01}, {"member": "n = 2 (Hf28Al4O62)", "note": "Its own record lists a doubt. Of two searches for the stress-free polar phase, before any neutral vacancy was added, the less distorted cell was kept, which lay 17% of the way to another phase or variant. The other, at 26%, was 27 meV per formula unit lower in r²SCAN+rVV10.", "r²SCAN": -4.83, "PBEsol": -8.62, "LDA": -3.14}]}, {"quantity": "the monoclinic phase's static permittivity normal to the film, with its long axis (when stress-free) at about 55° to the film's normal, its twofold axis at about 55° to the film's normal and the normal within its acute angle", "methods_and_checks": ["DFT, for one domain at 0 K, from structures that the learned potential PET-MAD proposed. Each functional has its own relaxations. Against measurements, the static permittivity of stress-free cells in r²SCAN+rVV10 had errors of −31 to +145% (8 values) in HfO2 and its alloys and −11 to +27% (6 values) in ZrO2 and its alloys."], "members": [{"member": "n = 0 (Hf32O64)", "note": "In every method the monoclinic cell lies 29 to 33% of the way from the pure phase to the tetragonal phase, so its permittivity can be far from an undistorted one's.", "r²SCAN+rVV10": 19.1, "r²SCAN": 19.5, "PBEsol": 19.9, "LDA": 19.1}, {"member": "n = 1 (Hf30Al2O63)", "note": "In every method the monoclinic cell lies 25 to 33% of the way from the pure phase to the polar phase or the tetragonal phase, so its permittivity can be far from an undistorted one's.", "r²SCAN+rVV10": 18.6, "r²SCAN": 18.8, "PBEsol": 19.6, "LDA": 19.0}, {"member": "n = 2 (Hf28Al4O62)", "r²SCAN+rVV10": 17.9, "r²SCAN": 18.3, "PBEsol": 18.9, "LDA": 18.1}], "agreement": {"margin": 0.2, "all methods": {"on_each_member's_sign": {"agree": 3, "disagree": 0}, "on_each_pair's_order": {"agree": 2, "disagree": 0, "too_close_to_tell": 1}}, "r²SCAN against r²SCAN+rVV10": {"on_each_member's_sign": {"agree": 3, "disagree": 0}, "on_each_pair's_order": {"agree": 3, "disagree": 0}, "mean_difference": 0.333, "mean_absolute_difference_as_percent_of_the_mean_size": 1.8, "mean_absolute_difference_in_changes_between_members_as_percent_of_their_mean_size": 16.7}, "PBEsol against r²SCAN+rVV10": {"on_each_member's_sign": {"agree": 3, "disagree": 0}, "on_each_pair's_order": {"agree": 3, "disagree": 0}, "mean_difference": 0.933, "mean_absolute_difference_as_percent_of_the_mean_size": 5.0, "mean_absolute_difference_in_changes_between_members_as_percent_of_their_mean_size": 16.7}, "LDA against r²SCAN+rVV10": {"on_each_member's_sign": {"agree": 3, "disagree": 0}, "on_each_pair's_order": {"agree": 2, "disagree": 0, "too_close_to_tell": 1}, "mean_difference": 0.2, "mean_absolute_difference_as_percent_of_the_mean_size": 1.1, "mean_absolute_difference_in_changes_between_members_as_percent_of_their_mean_size": 33.3}}}, {"quantity": "the tetragonal phase's static permittivity normal to the film, with its fourfold axis at about 55° to the film's normal", "methods_and_checks": ["DFT, for one domain at 0 K, from structures that the learned potential PET-MAD proposed. Each functional has its own relaxations. Against measurements, the static permittivity of stress-free cells in r²SCAN+rVV10 had errors of −31 to +145% (8 values) in HfO2 and its alloys and −11 to +27% (6 values) in ZrO2 and its alloys."], "members": [{"member": "n = 1 (Hf30Al2O63)", "note": "In every method the tetragonal cell has distorted with the cell's own period, and only 27 to 34% of the Hf and Zr that could have eight bonds keep them. That can halve its permittivity.", "r²SCAN+rVV10": 26.4, "r²SCAN": 27.6, "PBEsol": 28.3, "LDA": 27.3}, {"member": "n = 2 (Hf28Al4O62)", "note": "In every method the tetragonal cell has distorted with the cell's own period, and only 43% of the Hf and Zr that could have eight bonds keep them. That can halve its permittivity.", "r²SCAN+rVV10": 24.3, "r²SCAN": 25.0, "PBEsol": 25.9, "LDA": 25.2}], "agreement": {"margin": 0.3, "all methods": {"on_each_member's_sign": {"agree": 2, "disagree": 0}, "on_each_pair's_order": {"agree": 1, "disagree": 0}}, "r²SCAN against r²SCAN+rVV10": {"on_each_member's_sign": {"agree": 2, "disagree": 0}, "on_each_pair's_order": {"agree": 1, "disagree": 0}, "mean_difference": 0.95, "mean_absolute_difference_as_percent_of_the_mean_size": 3.7, "mean_absolute_difference_in_changes_between_members_as_percent_of_their_mean_size": 23.8}, "PBEsol against r²SCAN+rVV10": {"on_each_member's_sign": {"agree": 2, "disagree": 0}, "on_each_pair's_order": {"agree": 1, "disagree": 0}, "mean_difference": 1.75, "mean_absolute_difference_as_percent_of_the_mean_size": 6.9, "mean_absolute_difference_in_changes_between_members_as_percent_of_their_mean_size": 14.3}, "LDA against r²SCAN+rVV10": {"on_each_member's_sign": {"agree": 2, "disagree": 0}, "on_each_pair's_order": {"agree": 1, "disagree": 0}, "mean_difference": 0.9, "mean_absolute_difference_as_percent_of_the_mean_size": 3.6, "mean_absolute_difference_in_changes_between_members_as_percent_of_their_mean_size": 0.0}}}]}